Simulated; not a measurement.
{"formula": "Sr2Ag2F7", "space_group": "C2/m", "property": "Bader charges", "method": {"name": "r²SCAN, with Bader's analysis of the density", "program": "our DFT code", "known_error": "In our tests on over 100 crystals, our DFT code's and VASP's mean charges of an element differed by 0.01 e in the median, and by about 0.3 e at most, in perchlorates, where our DFT code's match a calculation with all the electrons."}, "notes": ["Sites are numbered by element in the order of the structure's list, and are given only where an element's atoms differ by 0.05 e or more.", "A Bader charge is not an oxidation state: in a salt it's usually smaller, and in an alloy it also counts how the atoms share the space.", "Our own script averages the atoms' charges, and gives any maximum of the density on a bond between two like atoms of a non-metal or metalloid to those atoms.", "The remaining notes are on the crystal's structure and ground state.", "r²SCAN can choose the wrong magnetic order, or give one to a crystal that really has none."], "caution": "The crystal's structure or ground state is in some doubt; see the notes after the results.", "structure": {"cell": {"a": 7.189, "b": 11.133, "c": 5.803, "beta": 101.85}, "sites": [["Ag", "4i", 0.2517, 0, 0.372], ["Sr", "4g", 0, 0.3177, 0], ["F", "2c", 0, 0, 0.5], ["F", "4i", 0.4647, 0, 0.7518], ["F", "8j", 0.2343, 0.1836, 0.2026]], "relaxed_in": "r²SCAN", "starting_structure": "a calculated one from the Alexandria database"}, "values": {"mean_charges_e": {"Ag": 1.02, "Sr": 1.72, "F": -0.78}, "charges_of_unlike_sites_e": {"F1": -0.65, "F2": -0.8, "F3": -0.81}, "mean_basin_volumes_Å3": {"Ag": 20.4, "Sr": 18.4, "F": 17.6}}, "ground_state": {"method": "r²SCAN", "program": "our DFT code", "energy_above_hull_meV_per_atom": 161, "magnetic_order": "antiferromagnetic"}, "notes_on_the_results": {"notes": ["The basins leave out 12% of the cell, where the density is under 0.001 electrons per bohr³.", "The remaining notes are on the crystal's structure and ground state.", "Where a spin is spread over several atoms, as here, the gap in r²SCAN was typically about half of HSE06's in our tests."]}, "run_times": {"this_property": ["Our DFT code, r²SCAN single point with Bader charges (22 atoms, 96 k-points, spin-polarised): 55 s on 16 vCPUs (AMD EPYC)."]}}